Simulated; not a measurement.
{"formula": "Al6Am4O12Te", "space_group": "I-43m", "property": "magnetic ordering temperature, exchange couplings and magnons", "method": {"name": "r²SCAN fit to collinear orders' energies, with a classical Monte Carlo", "program": "The DFT code and UppASD 6.0.2", "known_error": "Our tests had too few crystals with such spins to give its error."}, "notes": ["These values belong to the calculated collinear order, which may well not be the real one, and another order would have others.", "The couplings are from the energies of collinear orders, with the relaxed crystal held. 13 runs were made, in cells of up to 46 atoms. The k-meshes have 27 to 64 points.", "The Curie–Weiss temperature is much rougher than an ordering temperature, and can have the wrong sign where couplings compete.", "With the same couplings, quantum spins S would have mean-field and Curie–Weiss temperatures (S + 1)/S times as large as these classical ones.", "The remaining notes are on the crystal's structure and ground state.", "Nearly all the compounds of Am from which the hull is built are copies of like elements' compounds, so a missing competing phase is likelier than usual.", "A partly filled 5f shell has several states in r²SCAN, and a calculation can end in one that is up to 0.1 eV per atom above the lowest, with another gap and another ranking of the magnetic orders. In our tests against measurement, r²SCAN bound trivalent americium too weakly, by about 0.8 eV for each Am atom, and tetravalent by 0.4. So it can make americium divalent where it really isn't.", "The ground state's moments on americium are the spins alone, without the orbital moments that spin–orbit coupling brings. In trivalent americium, the usual kind, the orbital moment cancels the spin, so americium may really have no moment.", "r²SCAN puts the filled 5f levels of americium too high and the empty ones too low, so the real gap may be much wider than r²SCAN's, as it was by 1.5 to 2 eV in our tests of three dioxides.", "With spin–orbit coupling a gap in r²SCAN is usually too narrow, so it needn't be nearer the real one than the gap without.", "r²SCAN can choose the wrong magnetic order, or give one to a crystal that really has none."], "caution": "Some of these results are doubtful; see the notes after them.", "values": {"curie_temperature_K": null}, "structure": {"cell": {"a": 9.359}, "sites": [["Al", "12d", 0.25, 0.5, 0], ["Am", "8c", 0.1976, 0.1976, 0.1976], ["O", "24g", 0.152, 0.152, 0.4525], ["Te", "2a", 0, 0, 0]], "relaxed_in": "r²SCAN", "starting_structure": "a guess, made by putting other elements into another crystal's structure, with its cell estimated from like compounds, by learned potentials and a fit to DFT's volumes"}, "ground_state": {"method": "r²SCAN", "program": "dft", "energy_above_hull_meV_per_atom": 1, "magnetic_order": "ferromagnetic", "kind_of_order_is_decided_in_this_method": false}, "notes_on_the_results": {"notes": ["Because of the f moments of Am, none of the figures below is given as a value.", "They are fitted to E = −Σ J e·e over pairs of unit vectors, so a positive J favours parallel spins. There are 7 couplings, out to 9.4 Å, which take in those of longer bonds. The fit misses the energies by 0.01 meV per spin, where those energies span 5.9 meV per spin. The spins are Am 7.0 μB, by the orders' net moments. Spin–orbit coupling is left out, and the functional describes the f moments of Am badly, so what follows may be far from the truth.", "The chief couplings in meV, each with the first atom's number of such neighbours: Am–Am −0.08 (6 at 4.88 Å), +1.97 (3 at 5.23 Å), +0.01 (6 at 6.76 Å), −0.05 (3 at 8.00 Å), +1.23 (2 at 8.11 Å), −0.06 (6 at 8.11 Å), −0.01 (6 at 9.36 Å).", "All of one atom's couplings add up to: Am +7.47 meV.", "In the model this order is stable against every small turn, so no spiral, canting or other order lies lower.", "In a classical Monte Carlo (UppASD) it orders at 12 K, against 29 K in mean field. The order's stiffness depends on distant couplings, which stand in for all longer ones, so the Monte Carlo's figure is rough. The Curie–Weiss temperature is +29 K for these classical spins.", "Magnons, by UppASD's linear spin-wave theory without anisotropy: their band is 3.5 meV wide, and the stiffness D of ħω = Dq² is 4.0 meV Å². That is an exchange stiffness A of 0.11 pJ/m. But the long waves depend too much on distant couplings for that to be given as a value.", "The remaining notes are on the crystal's structure and ground state.", "The magnetic order is undecided, since the lowest states are too close to rank with confidence.", "The gap depends on the order: in r²SCAN and on the same k-points, another state, with opposed spins and no net moment, has a gap that is 0.25 eV wider."]}, "run_times": {"this_property": ["r²SCAN single point, 12 runs (spin-polarised): from 21 s (46 atoms, 3×3×3 k-mesh) to 4.8 min (46 atoms, 32 k-points) on 16 vCPUs (Intel Xeon), summing to 26 min.", "r²SCAN single point (23 atoms, 4×4×4 k-mesh, spin-polarised): 98 s on 4 vCPUs (Intel Xeon).", "UppASD, classical Heisenberg Monte Carlo temperature scan with the model's ground state and spin waves (4 spins and 64 couplings per cell, supercells of some thousands of spins): 23 s on 16 vCPUs (AMD EPYC).", "Together these used 7.3 vCPU-hours."]}}